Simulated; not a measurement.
{"formula": "Sc5Si3", "space_group": "I4/mcm", "property": "magnetic moments under pressure", "method": {"name": "r²SCAN, from cells of slightly less and more volume with the shape and atoms relaxed, at 0 K", "program": "dft", "known_error": "In our tests of r²SCAN on three strongly magnetic metals, the net moment's fall with pressure was within 12% of the measured one in two of them, but three times too small in YFe₂, and in 29 crystals whose d ln m/d ln V was 1 or more, another meta-GGA found no magnetic order in half, and typically differed by a factor of two in the rest."}, "caution": "The crystal's structure or ground state is in some doubt; see the notes after the results.", "values": {"log_moment_slope_with_log_volume": 1.19, "hydrostatic_bulk_modulus_GPa": 87.7}, "structure": {"cell": {"a": 7.074, "c": 12.517}, "sites": [["Sc", "4c", 0, 0, 0], ["Sc", "16l", 0.167, 0.667, 0.146], ["Si", "4a", 0, 0, 0.25], ["Si", "8h", 0.3719, 0.8719, 0]], "relaxed_in": "r²SCAN", "starting_structure": "a calculated one from the Alexandria database"}, "ground_state": {"method": "r²SCAN", "program": "dft", "energy_above_hull_meV_per_atom": 66, "magnetic_order": "ferromagnetic"}, "notes_on_the_results": {"notes": ["With 2% less and more volume (steps of 0.02 in ln V), and the shape and atoms relaxed, in the same magnetic order, the pressure changes by +1.82 and −1.69 GPa, which is a bulk modulus of 87.7 GPa. Each 1% of volume changes a by 0.26% and c by 0.47%.", "The integral of the spin density's size, which is 0.17 μB per atom, changes by −2.30% when squeezed and by +2.48% when stretched, so d ln m/d ln V is 1.19. The net moment changes by −0.023 and +0.026 μB per formula unit.", "The remaining notes are on the crystal's structure and ground state.", "The crystal lies 66 meV per atom above another structure of this formula, one from the Materials Project in space group P6_3/mcm.", "DFT often gives a metal weak moments that the real one lacks, so this one's may not be real."]}, "run_times": {"this_property": ["r²SCAN relaxation in a fixed cell, 5 runs (16 atoms, 288 k-points, spin-polarised): from 30 s to 85 s (both of those: 4 steps) on 16 vCPUs, summing to 4.0 min."]}}